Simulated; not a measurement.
{"formula": "Ca3Ni2Sn2", "space_group": "Pbcm", "property": "orbital make-up of the electronic states", "method": {"name": "r²SCAN, with Löwdin's projections of the states", "program": "our DFT code", "known_error": "In our tests on 61 crystals, our DFT code and VASP agreed within 0.05 eV on a centre and 1 point on a share nine times in ten, but another choice of orbitals often changes a share by 10 to 60% of itself, and typically moves a centre by 0.1 eV, or by 0.3 for an early metal's d and 0.7 for a metal's p."}, "notes": ["Our DFT code projects the states on free atoms' orbitals, made orthogonal by Löwdin's method, and our own script averages over energy, so counts and shares are approximate.", "A shell's centre is the mean energy of the middle 80% of its filled states, over all its element's atoms, and its marks are the means around their 10% and 90% points. Its count includes its share of the bonds, so a formally empty shell has one too.", "Energies are from the Fermi level, and states are counted down to −12 eV, or −17 for Sn 5s and Sn 5p. A shell may have gaps between its marks, so its centre is a mean and needn't be a level. Weight in a distant band can pull a mark far out, and the centre too.", "Densities of states are of both spins, and are converged to about 5%, except beside narrow peaks and in dips. Those at the Fermi level are averaged over about 0.1 eV, so beside a steep edge they take in its tail.", "The rest of the states lies in shells that aren't named, such as most elements' outer s, or in no orbital, as between the atoms. Most metals' empty p shells aren't projected on, so their neighbours' counts and shares take in part of that weight.", "The empty d shell of Ca is projected on for the shares, and not for the counts.", "The d shell of Ca is wide enough to take in part of the neighbours' states, so its weight at the Fermi level can be too high.", "These states are calculated without spin–orbit coupling, which would split Sn 5p."], "values": {"filled_shells": {"Ni 3d": {"electrons_per_atom": 9.0, "centre_eV": -1.58, "lower_mark_eV": -2.5, "upper_mark_eV": -0.9}, "Sn 5s": {"electrons_per_atom": 1.6, "centre_eV": -7.58, "lower_mark_eV": -8.6, "upper_mark_eV": -4.5}, "Sn 5p": {"electrons_per_atom": 3.9, "centre_eV": -2.25, "lower_mark_eV": -4.0, "upper_mark_eV": -0.6}}, "states_at_the_fermi_level_per_eV_per_atom": 0.42, "mean_states_per_eV_per_atom_in_ranges_from_the_fermi_level": {"−1.5 to 0 eV": 1.16, "−0.3 to 0 eV": 0.43, "0 to 0.3 eV": 0.4, "0 to 1.5 eV": 0.53}, "shares_at_the_fermi_level_percent": {"Ni 3d": 34, "Sn 5p": 32, "Ca 3d": 23, "Sn 5s": 1, "the rest": 9}, "states_at_the_fermi_level_per_eV_per_atom_of_its_element": {"Ca 3d": 0.23, "Ni 3d": 0.5, "Sn 5s": 0.02, "Sn 5p": 0.46}}, "structure": {"cell": {"a": 5.781, "b": 8.444, "c": 13.343}, "sites": [["Ca", "4d", 0.1545, 0.2454, 0.25], ["Ca", "8e", 0.3508, 0.6064, 0.5995], ["Ni", "8e", 0.1117, 0.5272, 0.0829], ["Sn", "4c", 0.1341, 0.25, 0], ["Sn", "4d", 0.3282, 0.5922, 0.25]], "relaxed_in": "r²SCAN", "starting_structure": "a calculated one from the Alexandria database"}, "ground_state": {"method": "r²SCAN", "program": "our DFT code", "energy_above_hull_meV_per_atom": 11, "magnetic_order": "none"}, "notes_on_the_results": {"notes": ["Within 1.5 eV of the Fermi level the density of states, per eV and atom and averaged over about 0.1 eV, is highest (3.61) at −1.45 eV. It stays above half of that from −1.78 to −1.27 eV, which reaches beyond those 1.5 eV. Within 1.5 eV of the Fermi level it is lowest (0.36) at +0.10 eV."]}, "run_times": {"this_property": ["Our DFT code, r²SCAN single point with density of states, 2 runs (28 atoms, 90 k-points, 480-point k-mesh for the density of states): 2.9 to 4.8 min each on 16 vCPUs (Intel Xeon).", "Of these, the runs added for the analysis of the shells (methods run: r²SCAN) used 77 vCPU-minutes.", "Of these, the runs added for the analysis of the Fermi level (methods run: r²SCAN) used 47 vCPU-minutes.", "A calculation may also rest on runs that weren't added for it."]}}